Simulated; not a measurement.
{"formula": "Hg3ZrSe2F6", "space_group": "P-3m1", "property": "relaxed structure and formation energy", "method": {"name": "r²SCAN", "program": "dft", "known_error": "On oxides and halides in our tests, it missed measured formation enthalpies by 0.07 eV per atom and volumes by 1% on average. Its competing phases and elements may have used any of our builds. Put on one zero, their energies agreed within 0.13 meV per atom in nine of ten, but about one magnetic run in fifty ended in another state."}, "notes": ["A learned potential took the relaxation's first steps, and DFT finished it. No distortion of lower symmetry was looked for, except any that an order of spins or orbitals brings, so the crystal may be unstable against one.", "The values with spin–orbit coupling rest on a further run, with no atom moved. All the others leave it out.", "The hull is built from a list of measured and predicted phases of these elements, in the same method. Most of those were relaxed by a learned potential and then loosely by DFT, which in a few left the potential's cell as it was.", "In our tests the cohesive energies of 22 transition metals missed by 0.4 eV per atom on average, and a compound carries its elements' errors in proportion.", "Our list of phases has no other structure of this formula, so none was compared.", "The gap of a halide in r²SCAN is typically 25 to 35% too narrow, by our tests."], "structure": {"cell": {"a": 7.31, "c": 5.039}, "sites": [["Hg", "3e", 0.5, 0, 0], ["Zr", "1b", 0, 0, 0.5], ["Se", "2d", "1/3", "2/3", 0.2673], ["F", "6i", 0.1321, 0.8679, 0.7252]], "relaxed_in": "r²SCAN", "before_relaxation": {"source": "a guess, made by putting other elements into another crystal's structure, and relaxing or resizing it with learned potentials", "space_group": "P-3m1", "cell": {"a": 7.309, "c": 5.13}, "sites": [["Hg", "3e", 0.5, 0, 0], ["Zr", "1b", 0, 0, 0.5], ["Se", "2d", "1/3", "2/3", 0.2617], ["F", "6i", 0.1324, 0.8676, 0.7228]]}}, "values": {"formation_energy_eV_per_atom": -2.293, "energy_above_hull_meV_per_atom": 0, "cohesive_energy_eV_per_atom": 3.74, "band_gap_eV": 3.77, "gap_is_direct": false, "least_direct_gap_eV": 4.14, "density_g_per_cm3": 6.87, "volume_Å3_per_atom": 19.43, "magnetic_order": "none", "formation_energy_with_spin_orbit_eV_per_atom": -2.291, "band_gap_with_spin_orbit_eV": 3.78, "least_direct_gap_with_spin_orbit_eV": 4.13, "dimensions_of_bonding": 3, "is_polar": false, "nearest_neighbours_Å": {"Zr–F": 2.02, "Hg–Se": 2.5}, "neighbours": {"Hg": "2 Se at 2.50 Å and 4 F at 2.74 Å", "Zr": "6 F at 2.02 Å [ZrF₆ octahedron]", "Se": "3 Hg at 2.50 Å", "F": "1 Zr at 2.02 Å and 2 Hg at 2.74 Å"}, "shortest_distances_of_other_pairs_Å": {"Hg–Hg": 3.66}, "lowest_mixture_of_other_formulas": [{"formula": "Hg3Se2F2", "space_group": "Imma", "share_of_atoms": 0.583, "formation_energy_eV_per_atom": -0.9, "structure_is_by_analogy": true}, {"formula": "ZrF4", "space_group": "P2_1/c", "share_of_atoms": 0.417, "formation_energy_eV_per_atom": -4.045, "structure_is_from": "the Materials Project"}], "energy_above_that_mixture_meV_per_atom": -82}, "notes_on_the_results": {"notes": ["Through its 2 Se and 4 F, Hg shares edges with 4 Hg, and corners with 4 Zr. Through its 6 F, Zr shares corners with 12 Hg.", "The formation energy is relative to solid Hg, ω-Zr (lower in r²SCAN than its usual form), trigonal Se and F₂ molecules.", "The relaxed crystal is itself among the listed phases, one built by analogy with a form of Hg₃ZrSe₂Cl₆.", "No moments survive from a start with parallel spins.", "The band gap is indirect, from M to Γ. The least direct gap lies at a point near k = (0.15, 0.04, 0). Here k is in the reciprocal axes of the conventional cell."]}, "run_times": {"relaxation_and_ground_state": ["The learned potential PET-MAD, first guess at the structure, which DFT may not use (12 atoms): 17 s on 4 vCPUs (AMD EPYC).", "r²SCAN single point, 2 runs (12 atoms, 36 k-points): 7 s and 12 s (spin-polarised) on 4 vCPUs.", "r²SCAN relaxation (12 atoms, 36 k-points, 6 steps): 13 s on 4 vCPUs (AMD EPYC).", "r²SCAN relaxation (12 atoms, 200 k-points, 2 steps): 7 s on 16 vCPUs (AMD EPYC).", "r²SCAN single point with band energies, 2 runs (12 atoms, 60 k-points): 13 s (bands at 31 k-points) and 14 s (bands at 55 k-points) on 4 vCPUs (AMD EPYC).", "r²SCAN+SOC single point with band energies (12 atoms, 36 k-points, bands at 10 k-points): 7 s on 16 vCPUs (AMD EPYC).", "Together these used 8.8 vCPU-minutes."]}}